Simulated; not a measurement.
{"formula": "AcAu3Si", "space_group": "I4mm", "property": "electric field gradients and quadrupole couplings", "method": {"name": "r²SCAN", "program": "dft", "known_error": "These runs use's own PAW data, which differ from the ground state's."}, "notes": ["The gradients are for atoms at rest. Vzz is the tensor's principal value of largest size. A coupling is the size of eQVzz/h, for the isotope's tabulated quadrupole moment Q (Stone, IAEA, INDC(NDS)-0833, 2021). A site's number counts its element's sites in the structure's order.", "Spin–orbit coupling is left out, which can move the gradients at and beside Au. In our tests it moved some heavy elements' by next to nothing, and Bi's in Bi₂Se₃ by over half.", "We haven't compared a gradient at Ac with measurement, so the known error doesn't cover it."], "caution": "Some of these results are doubtful; see the notes after them.", "values": {"sites": {"Ac": {"Vzz_1e21_V_per_m2": -0.87, "asymmetry": 0.0}, "Au1": {"Vzz_1e21_V_per_m2": -17.8, "asymmetry": 0.0, "Vzz_axis": "along c (towards a neighbouring Si)", "isotope": "197Au", "quadrupole_coupling_size_MHz": 236, "highest_NQR_line_MHz": 118}, "Au2": {"Vzz_1e21_V_per_m2": -16.0, "asymmetry": 0.04, "Vzz_axis": "at right angles to c", "isotope": "197Au", "quadrupole_coupling_size_MHz": 212, "highest_NQR_line_MHz": 106}, "Si": {"Vzz_1e21_V_per_m2": 0.57, "asymmetry": 0.0}}}, "structure": {"cell": {"a": 4.626, "c": 10.242}, "sites": [["Ac", "2a", 0, 0, 0], ["Au", "2a", 0, 0, 0.409], ["Au", "4b", 0, 0.5, 0.2397], ["Si", "2a", 0, 0, 0.6447]], "relaxed_in": "r²SCAN", "starting_structure": "a calculated one from the Alexandria database"}, "ground_state": {"method": "r²SCAN", "program": "dft", "energy_above_hull_meV_per_atom": 0, "magnetic_order": "none"}, "notes_on_the_results": {"notes": ["By Löwdin's projections in the DFT code, Au1's d orbitals hold 9.61 electrons, and dxy + dx²−y² − (dxz + dyz)/2 − dz² is +0.04, with z along the axis of Vzz; Au2's d orbitals hold 9.61 electrons, and dxy + dx²−y² − (dxz + dyz)/2 − dz² is +0.07, with z along the axis of Vzz. These counts move charge from anions to cations, so they compare only between sites with like neighbours, and to about 0.03 electron. A positive imbalance makes Vzz more positive, but uneven p orbitals, which aren't counted, often outweigh it.", "The gradient at Au1 and Au2 is less sure than the known error says. Those of linear gold(I) were 11 to 38% too small, and those of square-planar gold(III) up to 1.9 mm/s off, most of all where the measured one is near zero.", "At Ac and Si, a coarser mesh of k-points may change the gradient by up to a quarter, or by 0.04 × 10²¹ V/m² where it is small."]}, "run_times": {"this_property": ["r²SCAN single point with electric field gradients (5 atoms, 3,888 k-points): 2.0 min on 4 vCPUs (Intel Xeon).", "r²SCAN single point with electric field gradients on a coarser k-mesh as a check (5 atoms, 2,025 k-points): 49 s on 4 vCPUs (Intel Xeon).", "r²SCAN single point (5 atoms, 864 k-points): 46 s on 4 vCPUs (Intel Xeon).", "Together these used 14 vCPU-minutes."]}}